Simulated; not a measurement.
{"formula": "TaPt3Al2", "space_group": "P4/mmm", "property": "orbital make-up of the electronic states", "method": {"name": "r²SCAN, with Löwdin's projections of the states", "program": "our DFT code", "known_error": "In our tests on 61 crystals, our DFT code and VASP agreed within 0.05 eV on a centre and 1 point on a share nine times in ten, but another choice of orbitals often changes a share by 10 to 60% of itself, and typically moves a centre by 0.1 eV, or by 0.3 for an early metal's d and 0.7 for a metal's p."}, "notes": ["Our DFT code projects the states on free atoms' orbitals, made orthogonal by Löwdin's method, and our own script averages over energy, so counts and shares are approximate.", "A shell's centre is the mean energy of the middle 80% of its filled states, over all its element's atoms, and its marks are the means around their 10% and 90% points. Its count includes its share of the bonds, so a formally empty shell has one too.", "Energies are from the Fermi level, and states are counted down to −12 eV, or −17 for Ta 5d and Al 3p. A shell may have gaps between its marks, so its centre is a mean and needn't be a level. Weight in a distant band can pull a mark far out, and the centre too.", "Densities of states are of both spins, and are converged to about 5%, except beside narrow peaks and in dips. Those at the Fermi level are averaged over about 0.1 eV, so beside a steep edge they take in its tail.", "The rest of the states lies in shells that aren't named, such as most elements' outer s, or in no orbital, as between the atoms. Most metals' empty p shells aren't projected on, so their neighbours' counts and shares take in part of that weight.", "These states are calculated without spin–orbit coupling, which would split Pt 5d and Ta 5d."], "structure": {"cell": {"a": 2.839, "c": 11.112}, "sites": [["Ta", "1a", 0, 0, 0], ["Pt", "1d", 0.5, 0.5, 0.5], ["Pt", "2h", 0.5, 0.5, 0.1834], ["Al", "2g", 0, 0, 0.3394]], "relaxed_in": "r²SCAN", "starting_structure": "a calculated one from the Alexandria database"}, "values": {"filled_shells": {"Ta 5d": {"electrons_per_atom": 4.0, "centre_eV": -2.82, "lower_mark_eV": -6.2, "upper_mark_eV": -0.4}, "Pt 5d": {"electrons_per_atom": 9.0, "centre_eV": -4.67, "lower_mark_eV": -6.8, "upper_mark_eV": -2.5}, "Al 3p": {"electrons_per_atom": 2.3, "centre_eV": -5.44, "lower_mark_eV": -9.4, "upper_mark_eV": -1.4}}, "states_at_the_fermi_level_per_eV_per_atom": 0.54, "mean_states_per_eV_per_atom_in_ranges_from_the_fermi_level": {"−1.5 to 0 eV": 0.39, "−0.3 to 0 eV": 0.43, "0 to 0.3 eV": 0.52, "0 to 1.5 eV": 0.45}, "shares_at_the_fermi_level_percent": {"Pt 5d": 45, "Ta 5d": 29, "Al 3p": 15, "the rest": 11}, "states_at_the_fermi_level_per_eV_per_atom_of_its_element": {"Ta 5d": 0.94, "Pt 5d": 0.49, "Al 3p": 0.25}}, "ground_state": {"method": "r²SCAN", "program": "our DFT code", "energy_above_hull_meV_per_atom": 87, "magnetic_order": "none"}, "notes_on_the_results": {"notes": ["Within 1.5 eV of the Fermi level the density of states, per eV and atom and averaged over about 0.1 eV, is highest (0.61) at +0.70 eV. Within 1.5 eV of the Fermi level it is lowest (0.27) at the upper end of that range."]}, "run_times": {"this_property": ["Our DFT code, r²SCAN single point with density of states (6 atoms, 576 k-points, 3,174-point k-mesh for the density of states): 19 s on 4 vCPUs (AMD EPYC)."]}}